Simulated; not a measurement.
{"formula": "ZnAl4S7", "space_group": "Pmn2_1", "property": "piezoelectric response", "method": {"name": "r²SCAN+rVV10, from the Berry phases and stresses of strained cells, the Born charges and the vibrations at Γ, at 0 K, with the response to a field in r²SCAN", "program": "dft", "known_error": "In our tests of r²SCAN on three crystals like wurtzite, d₃₃ was 2 to 20% from the measured one, and a soft crystal's coefficients, or those whose electrons' and atoms' parts largely cancel, can be much further off."}, "notes": ["The coefficients are the independent ones of one domain, in Voigt's notation, with x along a and y in the plane of a and b. e is for a held strain, and d for a free crystal. Both change sign in the inverted crystal.", "The remaining notes are on the crystal's structure and ground state.", "The gap in r²SCAN+rVV10 is typically 20 to 30% too narrow, by our tests."], "structure": {"cell": {"a": 14.886, "b": 6.386, "c": 6.079}, "sites": [["Zn", "2a", 0, 0.2528, 0], ["Al", "4b", 0.1247, 0.3486, 0.4617], ["Al", "4b", 0.2431, 0.8255, 0.4611], ["S", "2a", 0, 0.166, 0.3577], ["S", "4b", 0.1219, 0.6708, 0.3404], ["S", "4b", 0.1299, 0.3292, 0.8344], ["S", "4b", 0.2473, 0.1646, 0.3388]], "relaxed_in": "r²SCAN+rVV10", "starting_structure": "a calculated one from the Materials Project"}, "values": {"largest_longitudinal_e_C_per_m2": 0.24, "largest_longitudinal_d_pC_per_N": 3.0, "largest_shear_d_pC_per_N": 8.2, "size_of_hydrostatic_d_pC_per_N": 1.5, "largest_longitudinal_g_mV_m_per_N": 55.9, "largest_thickness_coupling_k2_percent": 1.0, "largest_shear_thickness_coupling_k2_percent": 2.0, "largest_clamped_film_e31f_C_per_m2": 0.21, "largest_harvesting_figure_GPa": 0.84, "e_C_per_m2": {"e15": -0.04, "e24": -0.12, "e31": -0.02, "e32": -0.03, "e33": 0.24}, "d_pC_per_N": {"d15": -1.8, "d24": -8.2, "d31": -0.5, "d32": -0.9, "d33": 2.9}, "elastic_constants_GPa": {"C11": 58.7, "C12": 17.5, "C13": 7.2, "C22": 54.4, "C23": 8.2, "C33": 83.6, "C44": 15.1, "C55": 22.0, "C66": 10.9}}, "ground_state": {"method": "r²SCAN+rVV10", "program": "dft", "energy_above_hull_meV_per_atom": 102, "magnetic_order": "none"}, "notes_on_the_results": {"notes": ["The longitudinal e is largest in size along c, at +0.24 C/m². Of that, −0.48 comes from the electrons with the atoms held, and +0.72 from the atoms' shifts.", "A plate's most nearly longitudinal thickness vibration has a coupling k² of up to 1.0%, with the plate's normal along c. Along it, the static permittivity with the cell held is 7.1, and the stiffness against stretching is 84 GPa. A shear thickness vibration's k² is up to 2.0%, with the normal along b. Its motion is along (x, y, z) = (0.00, 0.00, 1.00), with an e of 0.12 C/m² in size and a stiffness at zero field of 15.1 GPa. The static permittivity along that normal is 5.7.", "In a film that its substrate holds in the plane, the transverse coefficient e₃₁,f, which is the charge on its faces for a stretch in the plane, is up to 0.21 C/m² in size, with the film's normal along (x, y, z) = (0.00, 0.91, 0.41). With that normal, e₃₁,f is +0.21 C/m² for a stretch along (x, y, z) = (0.00, −0.41, 0.91), against +0.01 for one across that. Of the +0.21, −0.35 comes from the electrons with the atoms held, and +0.56 from the atoms' shifts. The harvesting figure e₃₁,f²/ε is up to 0.84 GPa, with the normal along (x, y, z) = (0.00, 0.91, 0.41), where the film's relative permittivity is 5.9.", "In size, the largest longitudinal d is 3.0 pC/N, along (x, y, z) = (0.00, 0.87, 0.50). The largest voltage coefficient g of a plate with electrodes on its faces, which is d over the free crystal's permittivity, both along its normal, is 55.9 mV m/N, along (x, y, z) = (0.00, 0.87, 0.48). The largest shear coefficient of any cut is 8.2 pC/N in size, with the field along b, and the shear in a plane that contains the field. The hydrostatic coefficient, which is the polarisation that an equal pressure on all sides gives, is 1.5 pC/N in size. For a field along the polar axis, in whichever sense gives the larger result, the least of the three principal strain coefficients is −0.9 pC/N."]}, "run_times": {"this_property": ["r²SCAN+rVV10 finite-difference Γ-point phonons with their ground state (24 atoms, 18 k-points): 4.7 min on 16 vCPUs (Intel Xeon).", "r²SCAN DFPT permittivity and Born charges with their ground state (24 atoms, 18 k-points, further k-points of its own for the field's response): 22 s on 16 vCPUs (AMD EPYC).", "r²SCAN+rVV10 single point with Berry-phase polarisation (24 atoms, 32 k-points): 30 s on 4 vCPUs (Intel Xeon).", "r²SCAN+rVV10 single point with Berry-phase polarisation, 6 runs (24 atoms, 32 k-points): 7 to 21 s each on 16 vCPUs, summing to 93 s.", "Together these used 1.8 vCPU-hours."]}}